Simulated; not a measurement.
{"formula": "CoBr2", "space_group": "P-3m1", "property": "magnetic ordering temperature, exchange couplings and magnons", "method": {"name": "r²SCAN+U+rVV10 (U = 2.3 eV on Co) fit to collinear orders' energies, with a classical Monte Carlo", "program": "The DFT code and UppASD 6.0.2", "known_error": "On oxides and fluorides with a U it was mostly too low, and came within a quarter of the measured ordering temperature for 7 of 9 in our first test but only 1 of 11 in a second, where it gave 0.1 to 2 times the measured one, and it was far too high for a ferromagnetic iodide."}, "notes": ["These values belong to the calculated collinear order, which may well not be the real one, and another order would have others.", "The couplings are from the energies of collinear orders, with the relaxed crystal held. 16 runs were made, in cells of up to 12 atoms. The k-meshes have 30 to 72 points.", "The Curie–Weiss temperature is much rougher than an ordering temperature, and can have the wrong sign where couplings compete.", "A coupling's neighbours are the number of such pairs that an atom of its first site has, on average.", "With the same couplings, quantum spins S would have mean-field and Curie–Weiss temperatures (S + 1)/S times as large as these classical ones.", "With a U the couplings and magnons may still be too strong. Classical spins order too low, which can hide that in the temperature.", "The remaining notes are on the crystal's structure and ground state.", "In our tests on five chlorides and bromides, the gap in r²SCAN with a U was up to 1.5 eV too narrow.", "r²SCAN+U+rVV10 can choose the wrong magnetic order, or give one to a crystal that really has none."], "caution": "Some of these results are doubtful; see the notes after them.", "structure": {"cell": {"a": 3.745, "c": 6.101}, "sites": [["Co", "1a", 0, 0, 0], ["Br", "2d", "1/3", "2/3", 0.2356]], "relaxed_in": "r²SCAN+U+rVV10 (U = 2.3 eV on Co)", "starting_structure": "a calculated one from the Materials Project"}, "values": {"neel_temperature_K": null, "mean_field_temperature_K": null, "curie_weiss_temperature_K": 4.6, "model_keeps_the_order": null, "magnon_bandwidth_meV": null, "mean_spins_with_what_they_induce_μB": {"Co": 3.0}, "chief_couplings": [{"pair": "Co–Co", "distance_Å": 3.74, "neighbours": 6, "spins": "parallel", "J_meV": 1.08}, {"pair": "Co–Co", "distance_Å": 7.16, "neighbours": 12, "spins": "opposed", "J_meV": -0.17}, {"pair": "Co–Co", "distance_Å": 7.49, "neighbours": 6, "spins": "parallel", "J_meV": -0.54}]}, "measured": ["The measured magnetic order is antiferromagnetic, with ferromagnetic layers stacked antiferromagnetically, by neutron diffraction, at low temperature (quoted by McGuire, arXiv:1704.08225, 2017).", "The measured Néel temperature is 19 K (quoted by McGuire, arXiv:1704.08225, 2017).", "A real order can be non-collinear, or repeat over a longer distance than any of the few arrangements that are calculated.", "Measured: Curie-Weiss temperature -6 K.", "Measured: Curie-Weiss temperature -20 K (powder)."], "ground_state": {"method": "r²SCAN+U+rVV10", "program": "dft", "energy_above_hull_meV_per_atom": 0, "magnetic_order": "antiferromagnetic"}, "notes_on_the_results": {"notes": ["They are fitted to E = −Σ J e·e over pairs of unit vectors, so a positive J favours parallel spins. There are 5 couplings, out to 7.5 Å, which take in those of longer bonds. Of the couplings, 2 are too small to tell from none, and taken as none. The fit misses the energies by 0.34 meV per spin, where those energies span 5.9 meV per spin. So large a misfit could hide weak couplings that matter, so the results are rough.", "All of one atom's couplings add up to: Co +5.26 meV. In such a sum each counts as positive where it favours this order. In the model, parallel spins lie 2.0 meV per spin above this order, with the structure held.", "Cooled in UppASD, the model ends in a spiral or canted state, 0.27 meV per spin below this order. That gain is 9.2% of the cooled state's energy. In that state the Co–Co pairs at 3.74 Å that are parallel in this order have a mean cosine of +0.74, and the Co–Co pairs at 7.49 Å that are parallel in this order have a mean cosine of +0.17. The gain is under twice what the fit misses its own energies by, so it doesn't show which state is really lower.", "In a classical Monte Carlo (UppASD) the cooled state orders at 11 K, against 22 K in mean field. Since that state isn't the collinear order that was calculated, neither of its temperatures is given as a value."]}, "run_times": {"this_property": ["r²SCAN+U+rVV10 single point, 16 runs (spin-polarised): from 8 s (6 atoms, 72 k-points) to 23 s (12 atoms, 30 k-points) on 4 vCPUs (AMD EPYC), summing to 3.6 min.", "UppASD, classical Heisenberg Monte Carlo temperature scan with the model's ground state (2 spins and 24 couplings per cell, supercells of some thousands of spins): 25 s on 16 vCPUs (AMD EPYC).", "Together these used 21 vCPU-minutes."]}}